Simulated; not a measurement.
{"formula": "Sr4Ru6O18Cl", "space_group": "I23", "property": "electric field gradients and quadrupole couplings", "method": {"name": "r²SCAN", "program": "dft", "known_error": "In our tests on 74 crystals, none a known magnet or with a U, 83 quadrupole couplings lay typically 10% from the measured ones, but small ones can be far off, and in four salts with nearly degenerate d orbitals Fe's Mössbauer splittings were mostly 1.6 to 3 times too large."}, "notes": ["The gradients are for atoms at rest. Vzz is the tensor's principal value of largest size. A coupling is the size of eQVzz/h, for the isotope's tabulated quadrupole moment Q (Stone, IAEA, INDC(NDS)-0833, 2021). A site's number counts its element's sites in the structure's order.", "The remaining notes are on the crystal's structure and ground state.", "Without a U, r²SCAN can turn an insulating oxide or halide with moments into a metal.", "r²SCAN can give a metal moments that are too large, or that the real one lacks, and can choose the wrong order."], "caution": "Some of these results are doubtful; see the notes after them.", "values": {"sites": {"Sr": {"Vzz_1e21_V_per_m2": 4.79, "asymmetry": 0.17, "isotope": "87Sr", "quadrupole_coupling_size_MHz": 35.4, "highest_NQR_line_MHz": 5.88}, "Ru": {"Vzz_1e21_V_per_m2": -4.01, "asymmetry": 0.7, "isotope": "101Ru", "quadrupole_coupling_size_MHz": 44.6, "highest_NQR_line_MHz": 12.4}, "Cl": {"Vzz_1e21_V_per_m2": 0.08, "asymmetry": 0.0, "isotope": "35Cl", "quadrupole_coupling_size_MHz": 0.153, "highest_NQR_line_MHz": 0.076}, "O1": {"Vzz_1e21_V_per_m2": -5.09, "asymmetry": 0.53, "isotope": "17O", "quadrupole_coupling_size_MHz": 3.15, "highest_NQR_line_MHz": 0.902}, "O2": {"Vzz_1e21_V_per_m2": 8.1, "asymmetry": 0.67, "isotope": "17O", "quadrupole_coupling_size_MHz": 5.01, "highest_NQR_line_MHz": 1.4}}}, "structure": {"cell": {"a": 9.264}, "sites": [["Sr", "8c", 0.1851, 0.1851, 0.1851], ["Ru", "12e", 0.1611, 0.5, 0], ["Cl", "2a", 0, 0, 0], ["O", "12d", 0.367, 0, 0], ["O", "24f", 0.023, 0.2881, 0.6644]], "relaxed_in": "r²SCAN", "starting_structure": "a calculated one from the Materials Project"}, "ground_state": {"method": "r²SCAN", "program": "dft", "energy_above_hull_meV_per_atom": 0, "magnetic_order": "ferrimagnetic", "kind_of_order_is_decided_in_this_method": false}, "notes_on_the_results": {"notes": ["By Löwdin's projections, O1's p orbital along the axis of Vzz holds 1.69 electrons, and the two across it 1.57 each on average; O2's p orbital along the axis of Vzz holds 1.50 electrons, and the two across it 1.70 each on average. These counts move charge from anions to cations, so they compare only between sites with like neighbours, and to about 0.03 electron. In our tests an imbalance of under 0.2 electron followed the gradient poorly.", "At Sr, Ru and Cl, a coarser mesh of k-points may change the gradient by up to a quarter, or by 0.04 × 10²¹ V/m² where it is small.", "The gradients are those of the magnetic state, whose order, uneven filling of the orbitals or slight distortion can give a site a gradient or an asymmetry that the structure's symmetry forbids. Where it makes a site's atoms differ, the largest is given. Vzz runs from −5.09 to −4.62 at O1, from +7.39 to +8.10 at O2, from +4.56 to +4.79 at Sr and from −4.01 to +3.76 at Ru. An NQR line leaves out the hyperfine field of that order, which would split it.", "The remaining notes are on the crystal's structure and ground state.", "The magnetic order is undecided, since the lowest states are too close to rank with confidence.", "In its magnetic order, a distortion strains the crystal by up to 0.3% and shifts atoms by up to 0.01 Å, which is averaged out in the structure that is given.", "The ground state leaves out spin–orbit coupling, which is strong on Ru, and can change or remove the moments, and with them the order and any gap."]}, "run_times": {"this_property": ["r²SCAN single point with electric field gradients, 2 runs (29 atoms, spin-polarised): 48 s (5×5×5 k-mesh) and 1.9 min (256 k-points) on 16 vCPUs (AMD EPYC).", "r²SCAN single point (29 atoms, 6×6×6 k-mesh, spin-polarised): 92 s on 16 vCPUs (AMD EPYC).", "Together these used 67 vCPU-minutes."]}}